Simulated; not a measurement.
{"property": "migration barrier, by several methods", "host": "ZnS", "host_structure": "zinc-blende", "defect": "interstitial Ni", "charge": 0, "unpaired_electrons": 0, "definition": "The highest point of the lowest path that was found on which the guest can travel without end in at least one direction, counted from the defect's lowest form (a form is a relaxed local minimum), at a fixed charge and spin. As for diffusion in equilibrium, the path needn't pass through that form, though a guest that starts there has to get out of it first. The guest may take a host atom's site while that atom stays beside it (within 3.3 Å for the lowest form, unless the path has a lower one, and about 4.7 Å on the way, or 0.3 Å more in the larger cell). It leaves out the energy to form the defect, and any trapping at others. That path is r²SCAN's, for travel in all three dimensions. A rough first look in r²SCAN tried the charges +2, +1 and 0. This one was taken as the lowest of those over part of the gap. It needn't be the stable one at a given Fermi level.", "in_every_method": "The structures are r²SCAN's, in fixed supercells on the host's r²SCAN lattice, and the other methods' values are at those. A method shares the doubts of those that it builds on. There is no zero-point, thermal or spin–orbit term, and the two functionals have no added dispersion term. The values are for supercells with no spin polarisation, and a state with opposite moments on two parts of the defect can be lower.", "check_against_measurements": "Only the two functionals were set against measurements of anything like this defect. The search can miss a lower form or path, which no later method would mend, and a measured barrier can include trapping or be along a harder direction.", "methods": [{"method": "r²SCAN", "program": "dft", "how": "Plane-wave PAW DFT, on the host's r²SCAN lattice, with the supercell fixed and all atoms free. Forms were relaxed from many starts and joined by climbing-image elastic bands, in r²SCAN at 420 eV, in 64 sites with 2×2×2 k-points. The search then went on from its low forms and hops in 216 sites with one mean-value k-point. In all it took 52 relaxations and 26 bands in r²SCAN. r²SCAN's barrier is from single points on the deciding structures, at 520 eV with 2×2×2 k-points. Those runs were made earlier, and aren't among the times below.", "known_error": "It missed 10 loosely measured barriers of interstitials, most in nitrides, by 0.43 eV on average (at worst 1.15 too low).", "barrier_eV": 0.69}, {"method": "HSE06", "program": "dft", "how": "r²SCAN's value, plus the change from r²SCAN to HSE06 in self-consistent single points, in 64 sites at 520 eV with 2×2×2 k-points.", "known_error": "With its own structures it did about as well as r²SCAN on those.", "barrier_eV": 0.72}, {"method": "RPA+ on r²SCAN's orbitals", "program": "dft", "how": "r²SCAN's value, plus the change from r²SCAN to exact exchange with random-phase correlation and a local short-range correction, evaluated once on r²SCAN's orbitals. That is for the whole cell of 64 sites at 500 eV, without the cores' correlation, at the one k-point (½, ½, 0).", "known_error": "It wasn't checked on this sort of defect, and was no nearer than r²SCAN to other guests' measured barriers. Another k-point moved its change by up to 0.24 eV in a test with a small gap, and by 0.03 or less in four others.", "barrier_eV": 0.73, "each_run_with_its_scf": ["15.3 minutes on 32 vCPUs, with 20 GiB", "16.3 minutes on 32 vCPUs, with 20 GiB"]}, {"method": "RPA+ on HSE06's orbitals", "program": "dft", "how": "HSE06's value, plus the change from HSE06 to exact exchange with random-phase correlation and a local short-range correction, evaluated once on HSE06's orbitals. That is for the whole cell of 64 sites at 500 eV, without the cores' correlation, at the one k-point (½, ½, 0).", "known_error": "It wasn't checked on this sort of defect, and was no nearer than r²SCAN to other guests' measured barriers. Other k-points moved its change by up to 0.05 eV in five hops in Si and Ge.", "barrier_eV": 0.73, "each_run_with_its_scf": ["18.6 minutes on 32 vCPUs, with 26 GiB", "19.0 minutes on 32 vCPUs, with 26 GiB"]}, {"method": "CCSD(T) embedded in RPA+", "program": "dft", "how": "The value in RPA+ on HSE06's orbitals, plus the change when coupled cluster with singles, doubles and perturbative triples replaces it for 80 electrons on and around 1 Ni, 3 Zn and 4 S, in the same cell and at the same k-point. It keeps about 8 to 11 virtual natural orbitals for each occupied one, with an MP2 correction for more. The rest of the crystal stays in RPA+.", "known_error": "It wasn't checked on this sort of defect, and was no nearer than r²SCAN to other guests' measured barriers. A larger region or more virtual orbitals moved it by up to 0.03 eV in five simple closed-shell hops.", "barrier_eV": 0.81, "each_run_with_its_scf_and_rpa": ["108.2 minutes on 60 vCPUs, with 53 GiB", "99.3 minutes on 60 vCPUs, with 52 GiB"]}], "warnings_in_those_runs": {"correlation_precision": "With these settings, the correlated method runs partly below double precision."}, "structures": {"about": "r²SCAN's places in the smaller cell, in Å, of the atoms near the change, at the minimum and then at the saddle, where like atoms are paired by nearness. The saddle needn't lie beside the minimum, so the arrows needn't show a single hop, and an atom's periodic image may be nearer to the guest than the place that is shown. A star marks CCSD(T)'s region.", "unit_cell_ang": [[5.389, 0.0, 0.0], [0.0, 5.389, 0.0], [0.0, 0.0, 5.389]], "supercell_ang": [[0.0, -10.778, 0.0], [-10.778, 0.0, 0.0], [0.0, 0.0, -10.778]], "atoms": ["Ni* 0.00 0.00 0.00 → -1.28 0.50 -0.50", "Zn* -2.36 -0.40 0.40 → -2.62 -0.73 0.73", "S* -0.93 0.94 1.81 → -0.96 0.91 1.72", "S* -0.93 -1.81 -0.94 → -0.96 -1.72 -0.91", "S* 1.82 0.94 -0.94 → 1.82 0.96 -0.96", "S* -3.66 0.95 -0.95 → -3.58 0.90 -0.90", "Zn* 0.41 2.36 0.40 → 0.41 2.28 0.36", "Zn* 0.41 -0.40 -2.37 → 0.41 -0.36 -2.28", "Zn -2.27 2.28 -2.28 → -2.21 2.26 -2.26", "S 1.79 -1.78 1.78 → 1.77 -1.75 1.75", "Zn 0.43 -0.42 3.12 → 0.42 -0.40 3.07", "Zn 0.43 -3.12 0.42 → 0.42 -3.08 0.39", "Zn 3.13 -0.42 0.42 → 3.13 -0.41 0.41", "S -0.94 3.67 -0.96 → -0.91 3.69 -0.95", "S -0.94 0.95 -3.67 → -0.91 0.95 -3.69"]}, "run_times": ["r²SCAN single point, in the DFT code, 2 runs (65 atoms): 18 to 29 s each on 16 vCPUs (AMD EPYC).", "HSE06 single point, in the DFT code, 2 runs (65 atoms): 130 to 145 s each on 16 vCPUs (AMD EPYC).", "RPA+ single point on r²SCAN's orbitals, in the DFT code, 2 runs (65 atoms): 920 to 978 s each on 32 vCPUs (AMD EPYC).", "RPA+ single point on HSE06's orbitals, in the DFT code, 2 runs (65 atoms): 1,118 to 1,142 s each on 32 vCPUs (AMD EPYC).", "CCSD(T) within RPA+ single point on HSE06's orbitals, in the DFT code, 2 runs (65 atoms): 5,963 to 6,496 s each on 60 vCPUs (Intel Xeon)."]}